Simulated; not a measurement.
{"formula": "Sc2Ni3P4", "space_group": "P-4m2", "property": "band gap", "method": {"name": "HSE06, without phonons or spin–orbit coupling", "program": "dft", "known_error": "In our tests HSE06 closed several narrow gaps, of up to 0.3 eV, and an optical one of 0.75 eV. A zero can also be false where the real crystal has a lower symmetry."}, "structure": {"cell": {"a": 3.696, "c": 9.156}, "sites": [["Sc", "2g", 0, 0.5, 0.2598], ["Ni", "1a", 0, 0, 0], ["Ni", "1b", 0.5, 0.5, 0], ["Ni", "1c", 0.5, 0.5, 0.5], ["P", "2g", 0, 0.5, 0.6258], ["P", "2g", 0, 0.5, 0.8664]], "relaxed_in": "r²SCAN", "starting_structure": "a calculated one, made by putting other elements into a structure from the Materials Project or the Crystallography Open Database and relaxing it with the learned potential PET-OMat"}, "values": {"band_gap_eV": 0.0}, "ground_state": {"method": "r²SCAN", "program": "dft", "energy_above_hull_meV_per_atom": 11, "band_gap_eV": 0.0, "magnetic_order": "none"}, "run_times": {"this_property": ["HSE06 single point with band energies (9 atoms, 150 k-points, bands at 8 k-points): 2.7 min on 16 vCPUs (AMD EPYC)."]}}